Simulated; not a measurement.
{"material": "amorphous La₅₉Hf₄₁ oxide", "nominal_atomic_percent": {"Hf": 15.16, "La": 21.81, "O": 63.03}, "how_its_cells_were_made": "The learned potential PET-MAD-S 1.6 cooled 6 melts of about 100 atoms (starting temperature 4300 to 4500 K) at 95 to 290 K/ps, with its pressure corrected to DFT's, to 45% of their starting temperature, and then to 300 K in a few ps. VASP, in r²SCAN+rVV10 without spin, then relaxed each glass's atoms and volume at 0 K. Springs kept the hot anions from pairing. So fast a quench leaves more disorder than a real glass has, and the composition may really crystallise or unmix.", "cell": "Number 3 of 6. One cell's values scatter about the glass's.", "atoms_in_the_cell": {"Hf": 16, "La": 22, "O": 65}, "structure": {"method": "A learned potential's quench, last relaxed in r²SCAN+rVV10 by our DFT code.", "cubic_cell_side_angstrom": 11.45, "positions_angstrom": {"Hf": [[1.93, 4.86, 0.17], [7.89, 1.45, 0.35], [1.86, 3.12, 2.91], [6.31, 7.46, 4.35], [3.24, 8.8, 0.85], [9.45, 10.13, 0.8], [0.62, 4.52, 5.43], [6.12, 0.96, 9.21], [9.35, 1.09, 8.8], [10.19, 4.56, 1.41], [9.3, 5.52, 4.2], [3.83, 5.31, 5.48], [4.3, 6.14, 1.6], [10.89, 6.67, 10.28], [0.52, 7.7, 6.25], [7.08, 2.86, 6.41]], "La": [[6.17, 3.76, 3.09], [6.43, 10.29, 6.63], [0.21, 1.77, 11.26], [2.79, 6.93, 8.95], [6.19, 10.11, 2.06], [7.94, 7.02, 0.92], [2.46, 3.2, 8.5], [5.8, 8.95, 10.16], [0.77, 7.09, 2.77], [0.8, 9.94, 10.46], [9.96, 4.33, 7.97], [3.26, 9.0, 4.88], [3.92, 1.48, 5.25], [3.84, 1.48, 0.47], [6.78, 6.52, 7.49], [2.96, 10.71, 8.16], [0.36, 0.94, 6.15], [9.44, 1.88, 3.56], [6.04, 4.29, 10.51], [9.49, 9.16, 4.5], [0.86, 10.88, 2.85], [9.37, 9.13, 8.61]], "O": [[6.25, 5.46, 1.27], [5.31, 3.79, 5.57], [2.59, 1.33, 7.17], [9.33, 5.3, 11.2], [2.13, 0.36, 10.19], [5.52, 6.56, 9.48], [0.37, 2.35, 4.15], [11.19, 11.16, 0.77], [10.12, 8.53, 10.99], [4.88, 7.11, 5.93], [0.56, 3.18, 6.96], [1.34, 9.12, 1.17], [4.92, 5.86, 3.6], [8.93, 2.08, 7.05], [10.51, 7.03, 4.81], [2.52, 3.72, 4.91], [3.44, 5.11, 7.45], [4.06, 4.6, 0.14], [5.15, 10.69, 8.72], [3.92, 2.5, 2.93], [2.85, 6.8, 0.12], [10.52, 2.62, 9.4], [3.97, 10.6, 1.43], [1.08, 5.35, 9.74], [7.63, 9.26, 0.26], [9.45, 6.66, 8.83], [9.19, 0.15, 10.71], [9.53, 2.5, 1.04], [9.63, 6.35, 2.32], [10.37, 11.39, 4.48], [7.51, 8.15, 2.91], [1.79, 1.41, 1.78], [2.19, 3.03, 10.77], [6.39, 2.61, 1.0], [3.2, 7.78, 2.64], [5.95, 1.43, 7.11], [3.25, 9.06, 10.19], [5.23, 8.0, 0.96], [7.32, 2.14, 4.52], [7.8, 11.26, 8.34], [11.44, 4.84, 3.45], [7.52, 8.33, 5.73], [0.24, 5.85, 6.97], [7.66, 2.19, 9.86], [0.56, 3.62, 1.22], [2.25, 8.54, 7.08], [8.7, 4.06, 2.88], [8.24, 0.07, 1.9], [5.51, 9.37, 4.16], [10.25, 9.25, 2.38], [10.52, 8.99, 6.69], [9.93, 4.21, 5.55], [2.54, 5.02, 2.2], [7.42, 4.33, 7.79], [4.77, 2.38, 9.65], [10.87, 11.29, 8.42], [0.2, 6.06, 0.66], [4.27, 10.69, 6.2], [6.17, 0.22, 11.13], [0.56, 7.98, 9.21], [1.98, 6.3, 5.1], [7.11, 8.64, 8.34], [2.14, 0.03, 4.71], [0.91, 8.85, 4.48], [7.44, 5.77, 4.85]]}}, "density": {"method": "The volume that VASP's r²SCAN+rVV10 gave after the learned potential's quench.", "known_error": "It was 4% from the measured density (root mean square) in 45 oxide glasses and dense films.", "g_per_cm3": 7.69}, "thermal_conductivity": {"method": "Calculated by the harmonic theory of Allen and Feldman, in r²SCAN+rVV10 without spin, by our plane-wave PAW DFT code. That relaxed the cell's atoms again at its volume, to 0.003 eV/Å, and found its force constants by perturbation theory, at 500 eV and Γ. They were interpolated to 4×4×4 wavevectors, with the long-ranged forces of the Born charges. A mode's diffusivity sums its couplings to the others by the heat flux, and we gave that sum's delta function a Gaussian's standard deviation of 0.9 meV, which is four spacings of the lower half of the modes. The modes have Bose–Einstein statistics, and the structure is frozen at every temperature. Anharmonicity, the long free paths of sound waves, any electrons' heat and a film's interfaces are left out.", "known_error": "It usually reads low, and it failed its check on films. For about 55 bulk oxide glasses at room temperature, it gave a median 0.8 of the measured value, and 0.65 to 1.1 for eight in ten. About a quarter of those were measured as diffusivities, which we multiplied by our own heat capacities. For 19 oxide and nitride films the median was 0.8 too, but that range was 0.5 to 1.6, and it predicted the changes between one laboratory's films no better than assuming none. In–Zn and In–Ga–Zn oxides read 0.45 to 0.75, and no oxide of Hf or Zr could be checked. Other temperatures are nearly unchecked, and the cold values can be much lower still, as Si₃N₄'s was at 100 K.", "at_300_k_w_per_m_k": 0.78, "along_x_y_and_z_at_300_k_w_per_m_k": [0.774, 0.81, 0.757], "by_temperature_w_per_m_k": {"100 K": 0.419, "150 K": 0.565, "200 K": 0.667, "250 K": 0.734, "300 K": 0.78, "400 K": 0.834, "500 K": 0.863, "600 K": 0.88}}, "dielectric_response": {"method": "Perturbation theory in r²SCAN+rVV10 by our DFT code, on a shifted 2×2×2 mesh, with the ions' part from the harmonic modes at Γ. One soft mode can dominate that part in a cell.", "known_error": "These weren't themselves checked against measurements. In 356 oxide cells both constants were a median 2% above those of a method in VASP, whose static constant erred by about 25% against measured oxides. That one was 1.6 to 1.8 times too high for five of nine films with much La or Zr, and only 0.4 to 0.6 of the four highest measured constants, those of Nb₂O₅, SrTa₂O₆, LaLuO₃ and a bismuth borate.", "electronic_dielectric_constant": 4.39, "static_dielectric_constant": 24.6, "mean_born_charges_e": {"Hf": 4.82, "La": 4.18, "O": -2.6}}, "notes_on_the_results": {"remarks": ["1 of the 6 melts showed Bragg peaks at first, and ended amorphous only when cooled again, faster."]}, "run_times": ["r²SCAN+rVV10 relaxation, perturbation theory with a field and Allen–Feldman sums in our DFT code (103 atoms): 1,003 s on 16 vCPUs (AMD EPYC)."]}